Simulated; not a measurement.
{"formula": "CoRhSe4", "space_group": "P2_1/c", "property": "band gap", "method": {"name": "HSE06, without phonons or spin–orbit coupling", "program": "dft", "known_error": "In our tests HSE06 left no gap in two magnets that are measured to have one of about 1 eV or more."}, "notes": ["The calculation keeps the crystal's symmetry, so it could miss a gap that needs orbitals or charges to order, or atoms to pair.", "Spin–orbit coupling, which is left out, can open a gap in a partly filled 4d or 5d shell.", "The remaining notes are on the crystal's structure and ground state.", "Without a U, r²SCAN can turn an insulating sulfide or selenide with moments into a metal, as r²SCAN did GaV₄S₈ in our tests, though most such metals had no gap in HSE06 either.", "r²SCAN can give a metal moments that are too large, or that the real one lacks, and can choose the wrong order."], "values": {"band_gap_eV": 0.0}, "structure": {"cell": {"a": 6.006, "b": 5.979, "c": 5.978, "beta": 89.88}, "sites": [["Co", "2a", 0, 0, 0], ["Rh", "2d", 0.5, 0, 0.5], ["Se", "4e", 0.1146, 0.1181, 0.6199], ["Se", "4e", 0.3778, 0.6185, 0.6182]], "relaxed_in": "r²SCAN", "starting_structure": "a calculated one from the Alexandria database"}, "ground_state": {"method": "r²SCAN", "program": "dft", "energy_above_hull_meV_per_atom": 7, "band_gap_eV": 0.0, "magnetic_order": "ferromagnetic"}, "notes_on_the_results": {"notes": ["The valence and conduction bands overlap, by at least 0.39 eV.", "It isn't counted as a half-metal in HSE06: the minority spin has a gap of 1.12 eV, but the Fermi level lies at or beyond its upper edge."]}, "run_times": {"this_property": ["HSE06 single point with band energies, 2 runs (12 atoms, 90 k-points, bands at 12 k-points, spin-polarised): 2.0 to 2.6 min each on 16 vCPUs (Intel Xeon).", "PBEsol+U single point, 2 runs (12 atoms, 16 k-points, spin-polarised): 11 to 14 s each on 4 vCPUs (Intel Xeon).", "PBEsol+U search for the lowest filling of the orbitals (12 atoms, 16 k-points, spin-polarised, light settings): 37 s on 4 vCPUs (Intel Xeon).", "Together these used 78 vCPU-minutes."]}}